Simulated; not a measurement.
{"formula": "VPd6Au", "space_group": "P4/mmm", "property": "magnetocrystalline anisotropy and orbital moments", "method": {"name": "r²SCAN with spin–orbit coupling, in the projected form, by second variation, summed by tetrahedra", "program": "dft", "known_error": "On 20 ferromagnetic metals in our tests, given their measured structures and orders, it had the measured easy direction for 16 and the anisotropy constant within a factor of two for 10, but another order can reverse its sign. r²SCAN has no unique form for spins that can tilt. On 60 random magnets with small cells, in the DFT code but with smearing, older PAW data and coarser k-meshes, the spin–orbit part in its multicollinear form, which we trust less, differed from the projected form's by a median of 21%, and had the other sign for 6. In the projected form, second variation came within 10% of self-consistent runs for 56 of the 58 of those that had both."}, "notes": ["In the calculated order, spins are opposed in all of the V–V pairs at 3.90 Å and in none at 5.51 Å. The real crystal's pattern can be another.", "With so heavy an element, second variation can be a third off a self-consistent result.", "The anisotropy is for 0 K, and includes the dipolar energy. We haven't tested the orbital moments against measurements.", "The remaining notes are on the crystal's structure and ground state.", "r²SCAN can give a metal moments that are too large, or that the real one lacks, and can choose the wrong order."], "values": {"anisotropy_constant_MJ_per_m3": 0.048, "anisotropy_energy_meV_per_magnetic_atom": 0.036, "easy_axis": "c", "direction_is_clear_of_the_k_point_error": false, "orbital_moments_μB": {"spins along c": {"V": 0.012}, "spins along a": {"V": 0.006}}}, "structure": {"cell": {"a": 3.899, "c": 7.885}, "sites": [["V", "1a", 0, 0, 0], ["Pd", "1c", 0.5, 0.5, 0], ["Pd", "1d", 0.5, 0.5, 0.5], ["Pd", "4i", 0, 0.5, 0.2366], ["Au", "1b", 0, 0, 0.5]], "relaxed_in": "r²SCAN", "starting_structure": "a calculated one from the Alexandria database"}, "ground_state": {"method": "r²SCAN", "program": "dft", "energy_above_hull_meV_per_atom": 0, "magnetic_order": "antiferromagnetic"}, "notes_on_the_results": {"notes": ["Spin–orbit coupling is added to the collinear state by second variation. In r²SCAN the spin moments within atomic spheres are V ±1.29 μB.", "The easy axis comes out as c. Spins at right angles to it, along a, cost 0.0357 meV per magnetic atom more, so K = 0.048 MJ/m³, to within about 0.026 from the k-points and how they are summed. K is too near its error, so which direction is easier isn't settled.", "In meV per magnetic atom, the energy along a less that along c is made of +0.0135 from spin–orbit coupling in second variation with smearing, +0.0189 from removing the smearing and +0.0033 from the dipolar fields between the atoms (without a sample's shape). Half the change in each element's spin–orbit energy is V −0.0056, Pd −0.0070, Au +0.0191. That splits what two elements cause together equally between them, and would add up to the first part if second order were exact. Here the shares add up to +0.0065, which is far from it, so they are at best a rough guide to which element causes the anisotropy.", "Orbital moments are means over a site's atoms, projected on orthogonalised (Löwdin) atomic orbitals, in second variation, and positive where parallel to the atom's spin.", "The dipolar part is summed over the spin density of the run without spin–orbit coupling. It leaves out each atom's field on itself, taking an atom to be all the points that lie nearest to it. With touching spheres as the atoms, it would be +0.0030 meV per magnetic atom, in place of +0.0033.", "In its projected form, r²SCAN sees the spin density only along the direction that is being tested, so a tilt of the spins away from that direction has no exchange field.", "By the DFT code's own check, second variation's spin–orbit part may be off even in sign, through terms of higher order in the coupling or too coarse a k-mesh.", "The finest k-mesh has 1,176 points. The directions' energies are summed on it by tetrahedra, which have no smearing but converge more slowly with the k-mesh. The density, the spin and orbital moments and the elements' shares have a Gaussian smearing of 0.1 eV. The PAW data and the cutoff, of 462 eV, are the defaults of the DFT code."]}, "run_times": {"this_property": ["r²SCAN single point (16 atoms, 147 k-points, spin-polarised): 24 s on 4 vCPUs (Intel Xeon).", "NumPy and SciPy, dipolar sum over the spin density: 6 s on 4 vCPUs (Intel Xeon).", "r²SCAN single point with force-theorem magnetic anisotropy, continued from the converged state (16 atoms, 147 k-points, 1,176-point k-mesh for the non-self-consistent bands, spin-polarised): 3.2 min on 4 vCPUs (Intel Xeon).", "Together these used 15 vCPU-minutes."]}}